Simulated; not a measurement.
{"formula": "Pd2PtBi2", "space_group": "R-3m", "property": "band gap", "method": {"name": "HSE06, without phonons or spin–orbit coupling, but for the values that name the coupling", "program": "dft", "known_error": "In our tests HSE06 closed several narrow gaps, of up to 0.3 eV, and an optical one of 0.75 eV. A zero can also be false where the real crystal has a lower symmetry."}, "structure": {"cell": {"a": 4.191, "c": 20.957}, "sites": [["Pd", "6c", 0, 0, 0.1356], ["Pt", "3a", 0, 0, 0], ["Bi", "6c", 0, 0, 0.4061]], "relaxed_in": "r²SCAN", "starting_structure": "a calculated one from the Alexandria database"}, "values": {"band_gap_eV": 0.0, "band_gap_with_spin_orbit_eV": 0.0}, "ground_state": {"method": "r²SCAN", "program": "dft", "energy_above_hull_meV_per_atom": 63, "band_gap_eV": 0.0, "band_gap_with_spin_orbit_eV": 0.0, "magnetic_order": "none"}, "notes_on_the_results": {"notes": ["When HSE06 is made self-consistent with spin–orbit coupling, there is still no gap.", "The remaining notes are on the crystal's structure and ground state.", "The crystal's relaxation began in space group C2/m with 5 atoms in the primitive cell, and ended within 0.03 Å of the higher symmetry of space group R-3m."]}, "run_times": {"this_property": ["HSE06 single point with band energies (5 atoms, 192 k-points, bands at 9 k-points): 17 s on 16 vCPUs (AMD EPYC).", "r²SCAN+SOC single point with band energies (5 atoms, 256 k-points, with a search for the band edges over many further k-points): 21 s on 16 vCPUs (AMD EPYC).", "HSE06+SOC single point with band energies (5 atoms, 192 k-points, bands at 5 k-points): 4.3 min on 16 vCPUs (AMD EPYC).", "Together these used 79 vCPU-minutes."]}}